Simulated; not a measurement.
{"series": "Splitting the dimer of M(OEt)4, in the gas", "what_changes": "the central atom, M", "about": "These values are gathered from the members' own records, and the series may have further members that aren't given here. A pair of members is compared in the methods that have both. The methods disagree on it if two put it in opposite orders, each by more than any stated margin, and it's otherwise too close to tell if one is within that margin. Signs are counted likewise. A percentage is null where the mean size is within the margin. Agreement between methods doesn't show that they're right.", "quantities": [{"quantity": "the reaction's enthalpy at 298 K, in kJ/mol", "methods_and_checks": ["Single points, in Gaussian bases, on PBE0-D3(BJ) structures, with shared vibrational and spin–orbit terms. CCSD(T) is in a triple-zeta basis, with MP2's correction to quadruple zeta. A member may never have been made. The check that follows covers only the members that are marked as within it. On 20 measured enthalpies of splitting dimers (halides of Li, Na, K, Al, Ga, In, Sn and Fe, and Al2Me6), ωB97M-V is off by a mean of 5 kJ/mol (3.1%), and passes the marks that were set beforehand."], "members": [{"member": "Ti(OEt)4", "note": "The dimer is bridged by 2 OEt.", "ωB97M-V": 121.8, "PBE0-D3(BJ)": 104.6, "r²SCAN-D4": 108.8, "ωB97M(2)": 127.7}, {"member": "Zr(OEt)4", "note": "The dimer is bridged by 2 OEt.", "ωB97M-V": 161.1, "PBE0-D3(BJ)": 143.6, "r²SCAN-D4": 150.4, "ωB97M(2)": 158.1}, {"member": "Hf(OEt)4", "note": "The dimer is bridged by 2 OEt.", "ωB97M-V": 170.9, "PBE0-D3(BJ)": 151.7, "r²SCAN-D4": 153.3, "ωB97M(2)": 172.4}, {"member": "V(OEt)4", "note": "The dimer is bridged by 2 OEt. In ωB97M-V the broken-symmetry singlet (a mixture of spins, with ⟨S²⟩ = 1.01 in ωB97M-V) of [V(OEt)4]2 is only 0 kJ/mol higher, which is too little to be sure of its spin.", "ωB97M-V": 122.5, "PBE0-D3(BJ)": 106.6, "r²SCAN-D4": 114.4, "ωB97M(2)": 129.1}, {"member": "Mo(OEt)4", "note": "The dimer is bridged by 2 OEt. The methods disagree on the spin of [Mo(OEt)4]2: the broken-symmetry singlet (a mixture of spins, with ⟨S²⟩ = 1.01 in ωB97M-V) is lower in PBE0-D3(BJ) and r²SCAN-D4 and ωB97M(2). Every value is for the quintet.", "ωB97M-V": 203.4, "PBE0-D3(BJ)": 187.0, "r²SCAN-D4": 184.0, "ωB97M(2)": 208.8}, {"member": "Sn(OEt)4", "note": "The dimer is bridged by 2 OEt.", "ωB97M-V": 155.1, "PBE0-D3(BJ)": 138.9, "r²SCAN-D4": 147.6, "ωB97M(2)": 152.1}], "agreement": {"margin": 4.0, "all methods": {"on_each_member's_sign": {"agree": 6, "disagree": 0}, "on_each_pair's_order": {"agree": 12, "disagree": 0, "too_close_to_tell": 3}}, "PBE0-D3(BJ) against ωB97M-V": {"on_each_member's_sign": {"agree": 6, "disagree": 0}, "on_each_pair's_order": {"agree": 14, "disagree": 0, "too_close_to_tell": 1}, "mean_difference": -17.1, "mean_absolute_difference_as_percent_of_the_mean_size": 11.0, "mean_absolute_difference_in_changes_between_members_as_percent_of_their_mean_size": 3.8}, "r²SCAN-D4 against ωB97M-V": {"on_each_member's_sign": {"agree": 6, "disagree": 0}, "on_each_pair's_order": {"agree": 12, "disagree": 0, "too_close_to_tell": 3}, "mean_difference": -12.7, "mean_absolute_difference_as_percent_of_the_mean_size": 8.2, "mean_absolute_difference_in_changes_between_members_as_percent_of_their_mean_size": 16.1}, "ωB97M(2) against ωB97M-V": {"on_each_member's_sign": {"agree": 6, "disagree": 0}, "on_each_pair's_order": {"agree": 14, "disagree": 0, "too_close_to_tell": 1}, "mean_difference": 2.23, "mean_absolute_difference_as_percent_of_the_mean_size": 2.7, "mean_absolute_difference_in_changes_between_members_as_percent_of_their_mean_size": 14.1}}}]}